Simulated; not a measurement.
{"formula": "CsOH", "space_group": "Pnma", "property": "point defect", "of": {"defect": "F on O's site"}, "method": {"name": "DD-RSH-CAM supercell at one k-point, with the atoms held where r²SCAN left them after a search in PBEsol, and corrected for its size", "program": "VASP 6.6.1, with our DFT code for the band gap and the permittivities, and pydefect 0.10.1 for the correction", "known_error": "Seventeen donors' levels were 0.19 eV from measured ones on average, but the six deeper than 0.1 eV were 0.4 off and the worst 1.7."}, "notes": ["Charges from +1 to −1 were calculated, in a supercell of 60 atoms whose images lie 9.8 Å apart. There, at one mean-value k-point, away from Γ, VASP relaxed twelve defect structures with PBEsol, and then, with r²SCAN, the best at each charge that the defect held. A relaxation stops, often at its first step in the second functional, once it is predicted to gain under 4 meV more in the first or 8 meV in the second, and that gain is counted. One that runs out of steps may have up to 50 meV left. The size correction (after Kumagai and Oba) uses a static permittivity of 10.5 to 12.3 by axis.", "In our tests on nine oxides of Zn, Cd or main-group metals, DD-RSH-CAM's gap was always wider than the measured one, by 0.7 eV on average. So this gap may be too wide, and levels may lie nearer one edge or both than is given.", "The remaining notes are on the crystal's structure and ground state.", "The gap in r²SCAN is typically 20 to 30% too narrow, by our tests."], "caution": "Some of these results are doubtful; see the notes after them.", "values": {"host_band_gap_eV": 7.77, "stable_charges": null, "transition_levels": [{"charges": "+1/-1", "above_valence_band_eV": null, "below_conduction_band_eV": null}]}, "structure": {"cell": {"a": 4.502, "b": 4.332, "c": 11.414}, "sites": [["Cs", "4c", 0.2466, 0.25, 0.1117], ["O", "4c", 0.222, 0.25, 0.844], ["H", "4c", 0.377, 0.25, 0.7849]], "relaxed_in": "r²SCAN", "starting_structure": "a calculated one from the Materials Cloud three-dimensional crystals database, as copied in the data set Massive Atomic Diversity"}, "ground_state": {"method": "r²SCAN", "program": "our DFT code", "energy_above_hull_meV_per_atom": 0, "magnetic_order": "none"}, "notes_on_the_results": {"notes": ["VASP then ran DD-RSH-CAM on two of the defect's structures and on the perfect cell, with the atoms held. Those are the states that were stable in r²SCAN or might become so, and the hybrid hasn't tested any other charge. The valence-band top is the perfect cell's highest level, moved by r²SCAN's step from its k-point to the true top, and the gap of 7.8 eV is DD-RSH-CAM's by our DFT code. DD-RSH-CAM's share of exact exchange falls from 100% at short range to 36% at long range, which is the inverse of the crystal's electronic permittivity, and is half way between at 0.4 Å.", "As the Fermi level rises through the gap, the defect's charge seems to go from +1 to −1. (+1/−1) isn't settled: at a charge of 0, the search for a trapped electron found only one that has at most a quarter of its orbital on any one atom, and whose depth this method can't give. Such a carrier can still be a small polaron that one atom shares with its neighbours. By r²SCAN or r²SCAN+rVV10, with the self-interaction taken out, most that we examined had over two thirds of their orbital on seven atoms. Whatever that state's energy, the charges +1 and −1 cross 5.74 eV above the valence-band top and 2.03 eV below the conduction-band bottom, so the donor level is at least that deep. The charge of −1 may not be stable at all, since the state at a charge of 0 may lie lower.", "Counting from the valence-band top, the study from r²SCAN's energies, in HSE06's gap of 5.4 eV, has (+1/−1) unsettled at 4.09 eV.", "At a charge of +1, it has 2 H at 1.89 to 2.09 Å, where O had 2 H at 0.97 to 2.14 Å, and lies 0.3 Å off the site, and one H atom has moved 1.2 Å away from the defect's site. At a charge of −1, it has 4 Cs at 2.58 to 2.67 Å and 2 H at 2.83 to 3.08 Å, where O had 1 H at 0.97 Å, and lies 2.9 Å off the site, and one H atom has moved 0.8 Å towards the defect's site.", "At a charge of +1, DD-RSH-CAM leaves a force of 2.1 eV/Å, net of any in the perfect cell, on an atom, so that state might gain up to some tenths of an eV by relaxing.", "At a charge of −1 it has moved so far that it is really an interstitial beside a vacancy. Only the nearest neighbours are listed, so longer bonds may be left out."]}, "run_times": {"this_property": ["Our DFT code, r²SCAN DFPT permittivity and Born charges with their ground state (12 atoms, 48 k-points, further k-points of its own for the field's response): 9 s on 16 vCPUs (AMD EPYC).", "Our DFT code, RPA@r²SCAN dielectric matrix at one q-point with its ground state (12 atoms, 4 k-points, 929 empty bands, 150 eV screening cutoff): 31 s on 16 vCPUs (Intel Xeon).", "Our DFT code, DD-RSH-CAM single point (12 atoms, 24 k-points): 41 s on 16 vCPUs (Intel Xeon).", "Our DFT code, DD-RSH-CAM's screened stand-in single point with band energies (12 atoms, 24 k-points, bands at 1 k-point): 21 s on 16 vCPUs (AMD EPYC).", "Our DFT code, r²SCAN single point (12 atoms, 48 k-points): 8 s on 4 vCPUs (Intel Xeon).", "Our DFT code, HSE06 single point with band energies (12 atoms, 24 k-points, bands at 1 k-point): 27 s on 16 vCPUs (AMD EPYC).", "Our DFT code, r²SCAN single point with band energies (12 atoms, 96 k-points, bands at 4 k-points): 14 s on 4 vCPUs (Intel Xeon).", "Our DFT code, r²SCAN DFPT Γ-point phonons, permittivity and Born charges with their ground state (12 atoms, 48 k-points, further k-points of its own for the field's response): 19 s on 16 vCPUs (AMD EPYC).", "pydefect, finite-size charge corrections, 17 runs: 2 to 3 s each on 4 vCPUs, summing to 39 s.", "Its runs, timed or not, include those on the perfect crystal, and the semilocal search for the defect's structures."]}}